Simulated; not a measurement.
{"formula": "Sc2CrHfS6", "space_group": "R3", "property": "refractive index and optical absorption", "method": {"name": "r²SCAN by independent particles, moved to HSE06's gap, without excitons, local fields, phonons or spin–orbit coupling", "program": "dft", "known_error": "We have no test on magnets, and in our tests on 54 other crystals with direct gaps over 1.2 eV, it missed the refractive index measured below the gap by 3% on average."}, "notes": ["HSE06 can open a false gap in a magnetic chalcogenide, pnictide or intermetallic compound of V, Cr, Fe, Co or Ni that is really a metal, or make a real gap far too wide: in one of our tests three times the measured one.", "The onsets share the error of HSE06's gap. In our tests on 44 magnetic insulators of 3d metals, HSE06 missed the measured gap, mostly an edge of absorption, by 0.7 eV on average, and was usually too wide.", "The remaining notes are on the crystal's structure and ground state.", "r²SCAN can choose the wrong magnetic order, or give one to a crystal that really has none.", "r²SCAN puts the magnetic metals Cr, Fe and Co too low in energy beside many of their compounds, so this crystal's energy above the hull may be too high."], "caution": "Some of these results are doubtful; see the notes after them.", "values": {"refractive_index_at_long_wavelengths": 2.95, "electronic_permittivity": 8.68, "refractive_index_at_589_nm": 2.55, "refractive_index_at_589_nm_by_polarisation": {"across c": 2.65, "along c": 2.37}, "birefringence_at_long_wavelengths": 0.273, "birefringence_at_589_nm": 0.526, "abbe_number": null, "onset_of_direct_absorption_at_1_per_μm_eV": 1.56, "onset_above_band_gap_eV": 0.03, "onset_of_direct_absorption_at_10_per_μm_eV": 1.58, "direct_absorption_at_589_nm_per_μm": 17, "efficiency_of_an_ideal_solar_cell_0.5_μm_thick_by_direct_absorption_percent": 30.5}, "structure": {"cell": {"a": 6.374, "c": 17.517}, "sites": [["Sc", "3a", 0, 0, 0], ["Sc", "3a", 0, 0, 0.4992], ["Cr", "3a", 0, 0, 0.1902], ["Hf", "3a", 0, 0, 0.6889], ["S", "9b", 0.0245, 0.3511, 0.262], ["S", "9b", 0.0278, 0.6773, 0.7632]], "relaxed_in": "r²SCAN", "starting_structure": "a calculated one from the Alexandria database"}, "ground_state": {"method": "r²SCAN", "program": "dft", "energy_above_hull_meV_per_atom": 59, "magnetic_order": "antiferromagnetic", "kind_of_order_is_decided_in_this_method": false}, "notes_on_the_results": {"notes": ["Every transition is moved up by 1.13 eV, which makes the least direct gap 1.56 eV, as in HSE06. The band gap in HSE06 is 1.52 eV, and without phonons nothing is absorbed between the two.", "The transition across r²SCAN's least direct gap is weak: its Kane energy 2|p|²/m is 0.05 eV, as a mean over polarisations (0.06 across c and 0.01 along c). No transition at that point up to 3.0 eV higher has a mean Kane energy of 1 eV. But absorption is strong just above that gap, so the transition across the least direct gap doesn't describe the edge.", "Up to 9 eV, the mean ε₂, smoothed by 0.1 eV, has peaks of 6.6 at 1.9 eV and 8.7 at 4.7 eV.", "Light of 589 nm lies above the direct gap, so the index there is the real part of a complex one, which we haven't tested and which can change fast with the wavelength. The mean index doesn't rise from 656 nm to 486, where it is 3.72 and 2.85, so it has no Abbe number.", "Sunlight (AM1.5G) offers 28.2 mA/cm² above the band gap of 1.52 eV, of which a film 500 nm thick on a mirror, with no reflection at its front, absorbs 27.0. With only the radiative loss of a perfect absorber with that gap, a film's efficiency would be 30.5%. That is as uncertain as the absorption near the edge.", "The shift exceeds the gap that it corrects, so the strength of the absorption near the edge is uncertain. Where that absorption is strong, the index is uncertain too, even at long wavelengths. In a magnet one shift for all transitions is crude, and those within an ion's own shell, which colour many such crystals, are missing. Its magnetic order, with its orbitals, has less symmetry than the given structure, and so adds to any difference between polarisations. Domains, or warmth, would average that part out.", "The order of its spins splits polarisations that the given structure makes alike, so the spread of the onsets is unsure, and the birefringence may owe something to that order.", "The remaining notes are on the crystal's structure and ground state.", "The magnetic order is undecided, since the lowest states are too close to rank with confidence.", "In its magnetic order, a distortion strains the crystal by up to 2.1% and shifts atoms by up to 0.08 Å, which is averaged out in the structure that is given.", "Without a U, the gap in r²SCAN of a compound with moments on an open d shell can be several times too narrow."]}, "run_times": {"this_property": ["HSE06 single point with band energies (20 atoms, 18 k-points, bands at 13 k-points, spin-polarised): 2.3 min on 16 vCPUs (AMD EPYC).", "r²SCAN single point with independent-particle optics (20 atoms, 256 k-points, 217 bands, k·p interpolation between the k-points, spin-polarised): 6.3 min on 16 vCPUs (AMD EPYC).", "r²SCAN single point with independent-particle optics (20 atoms, 256 k-points, 1 k-point for the optics, 65 empty bands, spin-polarised): 7.3 min on 16 vCPUs (AMD EPYC).", "Together these used 4.2 vCPU-hours."]}}